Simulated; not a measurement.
{"film": "amorphous In–Ga–Zn oxide (In:Ga:Zn = 2:1:3)", "defect": "a proton", "series": "Protons in whole cells of amorphous In–Ga–Zn oxides, from film to film", "method": "Plane-wave PAW DFT in our DFT code, at the one k-point (¼, ¼, ¼) and at the film's own fixed lattice. r²SCAN found the structures, with the middle of a smooth cutoff at 330 eV in the searches and then at 540 eV. HSE06, DD-PBE0 and HISS are single points at those structures, at 510 eV. DD-PBE0 has 1/ε∞ = 0.26 of exact exchange, by the film's calculated ε∞, and HISS is a double range-separated hybrid. An even number of electrons was relaxed without spin, and then tested for a lower magnetic state in r²SCAN, but not in the hybrids. \"HSE06, relaxed\" has each structure converged again in HSE06. The search alone was at the k-point (½, ½, ½). A site is named by the metals about its O in the perfect film. The proton was relaxed from three starts on every O, and from more on the lower ones, with no anneal of the film. The hydride was relaxed in holes throughout the cell, and again about the lowest. A minimum or a hop wasn't kept if its atoms that move over 0.5 Å are 20 or more, and form a chain across the cell, and so join their own images. A glass can relax for good when it's disturbed. So at low or limiting minima the defect was undone and the film relaxed, and any gain of over 0.05 eV was added back there, and at each minimum that is nearer to that film than to the first. That test can miss a gain, so a low site may still owe some of its depth to one. It can also find a gain that a form hadn't taken, which puts that form too high. At −1, H was also searched throughout the cell as a hydroxyl beside two electrons that metals trap, mostly by drawing two metals together as the O between them made way. That search was at (¼, ¼, ¼), and passed over any form whose undoing left the glass itself lower. Each such form has its own correction for images. It had no hops, so how fast it arises is unknown. The table's energies are r²SCAN single points at 540 eV on the search's structures. An O's lowest minimum may also be one that the search for hops came upon, and the low sites were searched hardest. The cell's lowest were relaxed again at 540 eV. A linear fit of ours, of the hybrids' energies to interatomic distances, then picked any further minima of charge +1 that a hybrid might put under the lowest, and up to three of those were converged too. One was passed over if it lay in another relaxed film, or if its own or a neighbour's undoing showed a gain in r²SCAN, or by that fit one of over half its depth in a hybrid. No value is the fit's. A formation energy has the Fermi level at the same method's conduction edge, with the atoms at rest, counts O from ½O₂ and H from ½H₂, and has Kumagai and Oba's correction for a charge's images, as the mean over the cell's converged structures at that charge. The level is the Fermi level at which the lowest forms that were found at the two charges tie, wherever they lie in the cell. It's counted from that edge, so one in the gap is negative. Lengths, charges and harmonic wavenumbers are r²SCAN's. In, Ga and Zn count as bonded to O within 2.65, 2.35 and 2.5 Å, and to H within 2.45, 2.2 and 2.25. A bond to O is broken or made if it passes that by 0.15 Å on both sides.", "film's_making": "The film is modelled by 7 cubic, periodic and stoichiometric cells of 162 atoms, with no surface and no hydrogen of their own. A learned potential cooled each from a melt, at 10 K/ps from 1,900 to 700 K, at no pressure. 3 more of this film's cells were dropped for beginning to crystallise. r²SCAN relaxed the cells to zero pressure, though a cube keeps a shear stress of about 1 GPa, and aged them: it put a vacancy (neutral, and +2) or a proton at each O, or a hydride beside each metal atom, relaxed, undid that and relaxed again, and kept any form that was over 0.04 eV lower with no O–O or metal–metal bond. A wider search can still find lower ones. A sputtered or ALD film isn't made so, and its structure may differ.", "known_errors": "In six cells of different compositions, r²SCAN's search for the proton went on with more starts at every O and about 70% more hops, which lowered the lowest site in one, by 0.06 eV. An anneal by a learned potential, of 32 ps at up to 900 K, then led to a deeper site in two, by 0.12 and 0.18 eV (9 and 15% of the long-range barrier), or in all six, by up to 0.5, if changes that span the cell count. None of those cells was of lowered density. Some of a site's depth in a hybrid may be a gain of the film's that r²SCAN lacks. The remaining tests were of defects at single sites in such films. Forms in five compositions were relaxed again in cells eight times as large, in r²SCAN at the lower cutoff and with no new search. Some bare vacancies then gave their electrons to the band, and fell by 0.4 to 1.5 eV (30% of r²SCAN's gap or more), so the small cell can hold forms that a film wouldn't. They were all three neutral ones whose filled level lay within 0.3 eV of the conduction edge, three of 13 from there to 0.7, and seven of nine at +1 within 0.6, but none of 13 deeper forms. With electrons kept at the defect, 39 levels moved by 0.05 eV (root mean square; 4% of that gap), and 81 formation energies by 0.06, but 20 others, in which more than five atoms move over 0.5 Å, by 0.18 (15%). At the same structures, 16 r²SCAN levels differed in VASP by 0.04 eV, and 40 formation energies by 0.07 (root mean squares; 3 and 5% of the gap). From each method's conduction edge, 29 levels lay on average 0.57 eV higher in r²SCAN than in the RPA with G₀W₀'s edge, and 0.40 higher in HSE06 (19 and 14% of G₀W₀'s gap). DD-PBE0's and HISS's differed from the RPA's by 2 and 5% of it (root mean squares), though their gaps are 17% wider. Those tests were made before the hydroxyl was searched at −1. With about twice the starts its energy stayed within 0.05 eV at 17 of 24 sites, fell at six, by up to 0.3 eV (about 25% of r²SCAN's gap), and rose at one, by 0.4. A site then also starts from the whole cell's other minima, which lowered about one in eight, by a median of 0.3 eV and up to 1.2. Others may be missed by as much. In cells eight times as large, 20 forms with two electrons trapped beside one H were relaxed again too. Five of the nine whose filled level lay over r²SCAN's conduction edge or within 0.3 eV of it gave them to the band, but none of 11 deeper ones. With their electrons kept, their levels moved by 0.05 eV (root mean square; 3% of r²SCAN's gap). With the hydroxyl, 13 r²SCAN levels differed in VASP by 0.02 eV (2% of the gap), and 11 lay on average 0.57 eV over the RPA's, HSE06's 0.36 over, DD-PBE0's 0.04 under and HISS's 0.06 over (19, 12, 1 and 2% of G₀W₀'s gap). The correction for images puts its whole charge at the H, which by a model of two point charges lowers its level by about 0.02 eV.", "lab_check": "We found no measured thermodynamic level or formation energy of this defect in an amorphous film, so those and their trends with composition are unchecked. r²SCAN and HSE06 make H a shallow donor in crystalline ZnO, In₂O₃ and β-Ga₂O₃, as H or muonium is observed to be, while DD-PBE0 and HISS put its (+1/−1) level 0.3 eV under β-Ga₂O₃'s conduction edge. In dense amorphous InGaZnO₄ each method makes the lowest H⁺ stabler than the lowest H⁻ up to the conduction edge, in all eight cells, and in HSE06 no neutral atom was stable at any of 58 sites, as measured carriers and muons imply. A hydroxyl beside two trapped electrons, which was searched after that check, is stabler than the cell's lowest H⁺ at the edge in one of them in DD-PBE0 and HISS, and in none in r²SCAN or HSE06. With no bar set, H⁻'s filled level there (at the 50 or so sites where it stood out from the valence band) was on average 27% shallower in HSE06 than a measured state that grows with H but may be OH's, and 3 to 6% deeper in HISS and DD-PBE0. Five of hydrogen's harmonic wavenumbers in crystalline ZnO and In₂O₃ were 5.3% from measured ones in r²SCAN (root mean square, with the stretches' anharmonicity taken out), which just misses our bar of 5%. HSE06's gap of amorphous InGaZnO₄ is 21% under measured ones, and DD-PBE0's and HISS's are 8 to 9% over.", "cell": {"name": "cell 5", "atoms": "In24 Ga12 Zn36 O90", "side_Å": 12.71, "film's_density_g/cm³": 6.06, "defects_per_cm³": "5e+20"}, "table_in_r²SCAN": {"columns": "the O and its metals; and at its lowest minimum, H's distances to that O and to the next in Å, the furthest move of an atom of the film in Å, and the energy. Energies are in eV, over the table's lowest.", "rows": ["72 In2GaZn 1.031 1.50 0.9 0.90", "73 In3Zn 1.012 1.58 0.5 1.78", "74 In2Ga 1.021 1.53 0.3 0.01", "75 InZn3 0.999 1.65 1.2 1.17", "76 In2GaZn 1.006 1.71 0.4 2.02", "77 Zn4 0.976 2.06 0.7 1.34", "78 GaZn3 0.973 2.05 1.0 1.23", "79 GaZn3 0.978 1.75 0.9 0.95", "81 InZn3 0.988 1.85 0.7 0.94", "82 In2Zn2 0.982 2.05 0.8 1.21", "83 In3Zn 1.020 1.54 1.2 1.02", "84 Ga2Zn 0.990 1.72 1.3 1.04", "85 In2Zn2 0.987 1.85 0.4 1.48", "86 InGaZn 0.971 2.60 0.9 1.10", "87 GaZn2 1.011 1.65 0.5 0.85", "88 InZn2 0.978 2.36 0.5 1.03", "89 In2Zn2 0.968 2.31 0.9 0.91", "90 InGaZn 1.046 1.41 1.3 0.76", "91 In2Ga 0.978 2.26 0.5 1.31", "92 InGaZn 0.971 2.77 0.4 0.82", "93 In2Ga 1.010 1.70 0.8 1.27", "94 InGaZn 0.971 2.33 0.3 1.27", "95 In2GaZn 1.032 1.55 0.7 1.78", "96 InZn3 0.984 1.96 1.8 1.08", "98 In2Ga 0.972 2.08 0.2 1.05", "99 InZn3 0.997 1.72 0.8 1.18", "100 GaZn3 1.036 1.49 1.0 1.66", "101 In2GaZn2 1.000 1.59 0.8 1.02", "102 In2GaZn 0.984 1.88 0.5 1.77", "103 Zn3 0.975 2.36 0.6 1.18", "104 In2GaZn 0.974 2.05 0.5 1.78", "105 In3Zn 1.007 1.58 0.5 1.14", "106 In2GaZn 1.020 1.62 1.2 1.25", "107 InGaZn2 0.974 2.25 1.1 0.95", "108 InGaZn 1.027 1.56 0.8 1.12", "109 In2GaZn 1.005 1.65 0.4 1.52", "110 In2Zn2 1.013 1.63 0.6 1.12", "111 InZn3 0.971 2.35 1.3 1.19", "112 InZn3 0.967 2.50 1.0 0.54", "113 GaZn3 0.982 1.97 1.0 0.22", "114 In2Zn2 1.007 1.61 0.7 1.46", "115 In2GaZn 1.017 1.64 0.7 1.35", "116 InGaZn 0.972 2.03 1.6 0.86", "117 In2Zn2 0.971 2.07 0.5 0.71", "118 GaZn3 0.984 2.01 0.7 1.90", "119 Zn4 0.976 1.92 2.0 0.45", "120 In2Zn 1.004 1.68 0.9 1.33", "121 GaZn3 0.966 2.27 0.5 1.47", "122 In2Zn2 1.015 1.60 0.7 0.43", "123 In3Zn 0.989 1.67 0.9 1.10", "124 InGaZn 1.019 1.66 0.6 0.72", "125 InZn2 1.002 1.66 1.8 0.00", "126 InZn3 0.966 2.68 1.0 1.13", "127 In3Zn 0.982 2.12 0.7 0.74", "128 In2Zn2 0.971 2.03 1.4 1.00", "129 In3 1.002 1.65 1.0 0.70", "130 InGa2 1.006 1.58 1.3 0.47", "131 InGaZn 1.047 1.61 0.7 1.15", "132 In3Zn 1.029 1.60 0.5 1.52", "133 InZn2 1.009 1.57 1.0 0.83", "134 GaZn3 1.003 1.68 0.6 0.76", "135 In3 0.981 1.96 1.0 0.73", "136 In2Zn 0.977 1.92 0.3 0.65", "137 In3Zn 0.977 1.90 0.3 1.50", "138 In2Zn2 0.984 1.85 0.9 0.92", "139 GaZn3 0.983 1.91 0.6 1.61", "140 In2Zn 1.043 1.47 0.3 0.10", "141 InGaZn2 0.975 1.99 1.3 0.79", "142 In2Zn2 0.968 2.46 1.1 1.11", "143 InGaZn 0.990 1.73 0.5 1.08", "144 InGaZn 1.046 1.51 0.3 1.03", "145 In3Ga 1.017 1.52 0.4 1.06", "146 In3Ga 0.970 2.27 1.0 0.65", "147 InGaZn2 0.973 1.89 1.5 0.42", "148 InZn3 1.016 1.57 1.4 0.83", "149 InZn3 0.977 1.80 0.8 1.23", "150 In2Zn2 0.966 2.28 1.1 0.90", "151 Zn4 0.970 2.08 0.9 0.56", "152 GaZn3 1.037 1.54 0.5 1.33", "153 InGaZn 0.967 2.35 0.4 0.85", "154 In3Zn 0.984 1.84 1.3 0.96", "155 InGa2 0.970 2.60 1.0 1.29", "156 In2Zn2 0.985 1.82 0.3 0.81", "157 InGaZn2 0.979 1.88 0.8 1.20", "158 Ga2Zn 0.985 1.78 1.2 0.71", "159 In3 1.020 1.62 0.6 0.51", "160 In4 0.979 2.11 0.8 0.71", "161 InZn3 1.002 1.68 0.9 1.03"], "mean_eV": 1.03, "standard_deviation_eV": 0.4, "mean_by_metals_eV": {"InZn2": "0.62 at 3 sites", "In3": "0.65 at 3 sites", "In2Zn": "0.69 at 3 sites", "Zn4": "0.78 at 3 sites", "InGaZn2": "0.84 at 4 sites", "In2Ga": "0.91 at 4 sites", "InGaZn": "0.98 at 11 sites", "In2Zn2": "1.01 at 12 sites", "InZn3": "1.03 at 10 sites", "In3Zn": "1.22 at 8 sites", "GaZn3": "1.24 at 9 sites", "In2GaZn": "1.55 at 8 sites"}}, "O_on_which_no_minimum_was_kept": {"Ga2Zn": 1, "InGaZn2": 1}, "cell's_gap_eV": {"r²SCAN": 1.19, "HSE06": 2.26, "DD-PBE0": 3.05, "HISS": 3.2, "HSE06, relaxed": 2.31}, "lowest_at_charge_+1": [{"site": "O 125 (InZn2)", "its_metals_in_the_perfect_film_(and_how_many_O_each_has)": "Zn at 1.91 Å (4 O), Zn at 1.91 Å (4 O), In at 2.02 Å (5 O)", "hydrogen_is": "a hydroxyl", "hydrogen": [{"nearest_O_Å": 1.002, "next_O_Å": 1.66, "between_those_O_Å": 2.64, "nearest_O's_metals": "Zn at 2.01 Å (4 O), Zn at 2.06 Å (4 O), In at 2.14 Å (5 O)", "Bader_charge_e": 0.63}], "H's_wavenumbers_cm⁻¹": [2998, 1169, 1021], "film's_change": {"furthest_move": "O by 1.81 Å", "move_over_0.5_Å": "3 O and 1 Zn", "bonds_broken": "1 Ga–O and 2 Zn–O", "bonds_made": "1 Zn–O"}, "atoms_within_3.5_Å_xyz": "H 0.00 0.00 0.00; O -0.45 0.20 0.87; O 1.07 -0.29 -1.23; Zn 0.55 1.93 1.38; Zn -2.25 1.02 0.52; In -0.48 -1.59 2.04; Zn 0.67 -2.16 -1.46; O 2.32 1.33 0.64; O -0.29 -2.76 0.19; Ga 0.90 0.83 -2.67; O -2.76 -0.03 -1.07; In 2.95 -0.52 -0.23; O -1.08 2.80 0.66; O -0.03 2.42 -2.40", "formation_energy_eV": {"r²SCAN": -1.53, "HSE06": -1.38, "DD-PBE0": -1.04, "HISS": -1.1, "HSE06, relaxed": -1.35}}, {"site": "O 74 (In2Ga)", "its_metals_in_the_perfect_film_(and_how_many_O_each_has)": "Ga at 1.91 Å (5 O), In at 2.05 Å (5 O), In at 2.41 Å (6 O)", "hydrogen_is": "a hydroxyl", "hydrogen": [{"nearest_O_Å": 1.021, "next_O_Å": 1.53, "between_those_O_Å": 2.51, "nearest_O's_metals": "Ga at 2.00 Å (5 O), In at 2.13 Å (5 O)", "Bader_charge_e": 0.63}], "H's_wavenumbers_cm⁻¹": [2643, 1261, 1076], "film's_change": {"furthest_move": "O by 0.34 Å"}, "atoms_within_3.5_Å_xyz": "H 0.00 0.00 0.00; O -0.34 -0.91 -0.31; O -0.04 1.49 0.37; Zn -1.97 1.29 -0.09; Ga -0.74 -0.68 -2.25; In 0.99 -2.40 0.44; O -1.84 0.91 -2.08; In -1.81 -1.08 2.02; O 1.14 -0.67 -2.61; O 2.47 -1.13 1.16; In 1.37 2.57 -0.72; O -1.06 0.66 2.88; O -3.09 -0.28 0.53; O -0.12 -2.40 2.22; In 0.28 2.33 2.30; O 3.12 1.19 -0.56", "formation_energy_eV": {"r²SCAN": -1.52, "HSE06": -1.36, "DD-PBE0": -1.02, "HISS": -1.05, "HSE06, relaxed": -1.33}}], "lowest_H⁻_at_charge_−1,_from_157_starts": [{"hydrogen_is": "H on metal", "hydrogen": [{"nearest_O_Å": 2.538, "its_metals": "In at 1.76 Å (4 O)", "Bader_charge_e": -0.4}], "H's_wavenumbers_cm⁻¹": [1648, 616, 508], "film's_change": {"furthest_move": "In by 0.36 Å"}, "atoms_within_3.5_Å_xyz": "H 0.00 0.00 0.00; In -0.15 1.65 -0.59; Ga 0.70 -1.11 1.94; O -0.46 -2.24 1.11; O 1.35 0.62 2.34; O 2.37 -1.45 0.78; O 1.79 2.29 0.07; O -2.36 1.71 -0.30; O -0.49 1.39 -2.70; O 2.25 -0.41 -2.22; Zn -2.22 -1.56 1.77; O -0.83 2.30 2.21; In 3.09 0.73 0.97; Zn 0.69 -0.16 -3.26; Zn 2.53 -1.94 -1.13", "formation_energy_eV": {"r²SCAN": 0.67, "HSE06": 0.53, "DD-PBE0": 0.18, "HISS": 0.12, "HSE06, relaxed": 0.48}}, {"hydrogen_is": "H on metal", "hydrogen": [{"nearest_O_Å": 2.504, "its_metals": "In at 1.84 Å (4 O), Ga at 1.90 Å (5 O)", "Bader_charge_e": -0.45}], "H's_wavenumbers_cm⁻¹": [1461, 776, 749], "film's_change": {"furthest_move": "O by 1.59 Å", "move_over_0.5_Å": "1 O and 1 In", "bonds_broken": "1 In–O", "bonds_made": "1 In–O"}, "atoms_within_3.5_Å_xyz": "H 0.00 0.00 0.00; In 0.46 -1.23 -1.29; Ga 0.73 1.69 0.45; O -0.38 2.28 -0.96; Zn -2.01 1.51 0.06; O 1.43 0.82 2.06; O 2.06 -1.72 0.06; O -0.99 1.93 1.73; O -1.24 -0.74 -2.43; O 2.48 1.26 -0.64; O -3.08 -0.12 0.31; Zn -0.50 0.62 3.07; O -0.93 -2.95 0.92; In 1.97 -1.24 2.39; Zn 3.47 -0.29 0.01", "formation_energy_eV": {"r²SCAN": 1.01, "HSE06": 0.92, "DD-PBE0": 0.58, "HISS": 0.63, "HSE06, relaxed": 0.88}}], "level_(+1/−1)_with_H⁻_alone_at_−1,_from_the_conduction_edge_eV": {"r²SCAN": 1.1, "HSE06": 0.96, "DD-PBE0": 0.61, "HISS": 0.61, "HSE06, relaxed": 0.91}, "methods_agree_on_its_sign": true, "lowest_hydroxyls_beside_two_trapped_electrons_at_charge_−1,_from_405_starts": [{"hydrogen_is": "a hydroxyl", "hydrogen": [{"nearest_O_Å": 0.979, "next_O_Å": 1.88, "between_those_O_Å": 2.83, "nearest_O's_metals": "Zn at 1.96 Å (4 O), Zn at 1.98 Å (4 O), In at 2.39 Å (6 O)", "Bader_charge_e": 0.6}], "trapped_electrons": {"of_the_highest_filled_level": "In with 3 O has 34% (and gains 0.85 e)"}, "H's_wavenumbers_cm⁻¹": [3410, 1030, 751], "film's_change": {"furthest_move": "In by 1.26 Å", "move_over_0.5_Å": "1 In", "bonds_broken": "1 In–O"}, "atoms_within_3.5_Å_xyz": "H 0.00 0.00 0.00; O -0.64 0.60 -0.43; O 1.46 -1.12 0.37; O 0.54 1.40 1.92; Zn 0.40 2.09 -1.22; Zn -2.46 -0.04 -0.78; Zn 2.60 0.20 -0.62; In -0.16 -2.67 -0.26; In -1.35 2.05 1.33; In 1.07 -0.52 2.55; O -2.33 -1.81 0.06; O -0.98 -1.04 2.70; O -0.61 -2.09 -2.37; O 2.25 2.26 -0.49; Ga -2.53 -1.05 1.77; O -2.99 0.67 1.16; O -0.06 1.53 -3.02; O -0.40 3.43 -0.06", "formation_energy_eV": {"r²SCAN": 0.45, "HSE06": 0.35, "DD-PBE0": 0.03, "HISS": 0.27, "HSE06, relaxed": 0.25}, "notes": ["Here, in r²SCAN, the highest filled level lies over the conduction edge or within 0.3 eV of it, so in a larger cell the band may take its electrons."]}, {"hydrogen_is": "a hydroxyl", "hydrogen": [{"nearest_O_Å": 0.964, "next_O_Å": 2.39, "between_those_O_Å": 2.65, "nearest_O's_metals": "Ga at 2.02 Å (6 O), In at 2.11 Å (5 O)", "Bader_charge_e": 0.57}], "trapped_electrons": {"of_the_highest_filled_level": "Zn with 3 O has 16% (and gains 0.50 e), Zn with 3 O has 12% (and gains 0.31 e), In with 4 O has 9% (and gains 0.39 e)", "closest_of_those_metals": "Zn–In at 2.69 Å, against 3.16 in the perfect film"}, "H's_wavenumbers_cm⁻¹": [3765, 892, 501], "film's_change": {"furthest_move": "O by 3.32 Å", "move_over_0.5_Å": "2 O", "bonds_broken": "1 In–O and 2 Zn–O", "bonds_made": "1 In–O and 1 Ga–O"}, "atoms_within_3.5_Å_xyz": "H 0.00 0.00 0.00; O 0.59 0.60 0.47; O 0.20 -1.76 1.60; Ga 1.26 -0.32 2.13; In 0.50 2.56 -0.28; O -1.92 -0.04 -1.90; Zn -1.56 -0.90 2.10; Ga -1.01 -1.61 -2.28; O -1.66 2.47 -0.04; O -0.68 -2.77 -0.93; O 0.36 2.04 -2.34; O 0.57 -0.97 -2.98; Zn 1.76 0.54 -2.70; O -3.07 0.17 1.12; O 3.05 -0.72 0.94; In 0.99 -3.15 0.30; In -3.19 1.12 -0.75; O -0.47 0.00 3.46", "formation_energy_eV": {"r²SCAN": 0.74, "HSE06": 0.6, "DD-PBE0": 0.27, "HISS": 0.49, "HSE06, relaxed": 0.55}, "notes": ["The film doesn't go back once this form is undone, but in r²SCAN stays 1.13 eV over where it began, which could hide a gain of its own."]}, {"hydrogen_is": "a hydroxyl", "hydrogen": [{"nearest_O_Å": 1.009, "next_O_Å": 1.61, "between_those_O_Å": 2.61, "nearest_O's_metals": "Zn at 2.03 Å (3 O), Zn at 2.09 Å (3 O), Zn at 2.10 Å (4 O)", "Bader_charge_e": 0.63}], "trapped_electrons": {"of_the_highest_filled_level": "Zn with 3 O has 16% (and gains 0.53 e), Zn with 3 O has 13% (and gains 0.39 e), Zn with 3 O has 11% (and gains 0.27 e)", "closest_of_those_metals": "Zn–Zn at 2.42 Å, against 3.27 in the perfect film"}, "H's_wavenumbers_cm⁻¹": [2818, 1068, 999], "film's_change": {"furthest_move": "O by 1.61 Å", "move_over_0.5_Å": "5 O, 4 Zn and 1 In", "bonds_broken": "1 In–O and 5 Zn–O", "bonds_made": "3 In–O and 1 Zn–O"}, "atoms_within_3.5_Å_xyz": "H 0.00 0.00 0.00; O 0.31 0.80 -0.54; O -0.54 -1.37 0.64; Zn 0.74 -0.07 -2.40; Ga -2.38 -1.13 0.44; Zn 2.28 1.12 -0.92; O 2.31 -1.50 0.50; In -0.10 2.21 1.91; In 0.78 -2.83 -0.20; Zn -0.12 2.79 -1.01; O 1.68 0.96 2.36; O 0.67 -1.96 -2.31; Ga 2.11 -0.82 2.20; O -2.39 -1.34 -1.59; O -1.31 2.98 0.42; O -3.38 0.53 0.46; Zn -2.38 0.31 -2.50", "formation_energy_eV": {"r²SCAN": 0.83, "HSE06": 0.71, "DD-PBE0": 0.38, "HISS": 0.52, "HSE06, relaxed": 0.67}, "notes": ["Here, in r²SCAN, the highest filled level lies over the conduction edge or within 0.3 eV of it, so in a larger cell the band may take its electrons.", "The film doesn't go back once this form is undone, but in r²SCAN stays 0.63 eV over where it began, which could hide a gain of its own."]}], "that_level_with_the_lower_of_H⁻_and_a_hydroxyl_beside_two_trapped_electrons_eV": {"r²SCAN": 0.99, "HSE06": 0.86, "DD-PBE0": 0.54, "HISS": 0.61, "HSE06, relaxed": 0.8}, "methods_agree_on_that_one's_sign": true, "note_on_it": "In r²SCAN it rests on a shallow trap, whose electrons the band may take in a larger cell.", "notes": ["The defect was undone at 32 minima of charge +1, and the film gained under 0.05 eV at each."], "run_times": ["rough r²SCAN relaxations of a search, in our DFT code, 180 runs (162 to 163 atoms): 119 to 2,580 s each on 4 vCPUs (AMD EPYC, Intel Xeon).", "r²SCAN single points at the search's sites, with the search for lower states, in our DFT code, 4 runs (163 atoms): 2,008 to 5,579 s each on 8 vCPUs (AMD EPYC, Intel Xeon).", "r²SCAN single points at the search's sites, with the search for lower states, in our DFT code (163 atoms): 13 s on one H100.", "r²SCAN relaxation and single point, in our DFT code, 14 runs (162 to 163 atoms): 162 to 1,551 s each on 8 vCPUs (AMD EPYC, AMD EPYC 9755, Intel Xeon).", "single points in HSE06, DD-PBE0, HISS, with the search for lower states, in our DFT code, 13 runs (163 atoms): 40 to 77 s each on one H100.", "HSE06 relaxation and single point, in our DFT code, 5 runs (163 atoms): 23 to 31 s each on one H100.", "single points in HSE06, DD-PBE0, HISS, with the search for lower states, in our DFT code, 12 runs (162 to 163 atoms): 568 to 1,684 s each on 16 vCPUs (AMD EPYC, Intel Xeon).", "HSE06 relaxation and single point, in our DFT code, 7 runs (162 to 163 atoms): 343 to 674 s each on 16 vCPUs (AMD EPYC, Intel Xeon).", "rough r²SCAN relaxations of a search, in our DFT code (162 atoms): 36 s on 8 vCPUs (AMD EPYC).", "single points in r²SCAN, HSE06, DD-PBE0, HISS, with the search for lower states, in our DFT code (162 atoms): 7,338 s on 32 vCPUs (Intel Xeon).", "single points in HSE06, with the search for lower states, in our DFT code (162 atoms): 39 s on one H100.", "the whole cell's rough r²SCAN force constants, by finite differences, in our DFT code, 13 runs (163 atoms): 5,583 to 19,360 s each on 4 vCPUs (AMD EPYC, Intel Xeon).", "r²SCAN saddle search and single point, in our DFT code, 13 runs (163 atoms): 186 to 1,795 s each on 8 vCPUs (AMD EPYC, Intel Xeon).", "HSE06 saddle search and single point, in our DFT code, 10 runs (163 atoms): 28 to 41 s each on one H100.", "HSE06 saddle search and single point, in our DFT code, 3 runs (163 atoms): 846 to 925 s each on 16 vCPUs (AMD EPYC, Intel Xeon).", "the whole cell's rough r²SCAN force constants, by finite differences, in our DFT code, 6 runs (163 atoms): 136 to 185 s each on one H100.", "the molecule H₂ in each method, in our DFT code (2 atoms): 46 s on one H200.", "r²SCAN force constants by finite differences, in our DFT code, 11 runs (163 atoms): 285 to 722 s each on 8 vCPUs (AMD EPYC, AMD EPYC 9755, Intel Xeon)."]}